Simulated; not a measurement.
{"formula": "Na3Ag3MgBr8", "space_group": "R-3m", "property": "electric field gradients and quadrupole couplings", "method": {"name": "r²SCAN+rVV10", "program": "dft", "known_error": "In our tests on 74 crystals, 83 quadrupole couplings of various elements lay typically 10% from the measured ones, and within 25% four times in five, though small ones can be far off."}, "notes": ["The gradients are for atoms at rest. Vzz is the tensor's principal value of largest size. A coupling is the size of eQVzz/h, for the isotope's tabulated quadrupole moment Q (Stone, IAEA, INDC(NDS)-0833, 2021). A site's number counts its element's sites in the structure's order.", "The remaining notes are on the crystal's structure and ground state.", "r²SCAN+rVV10 puts Cu's and Ag's filled d levels too high, so such a compound's gap is typically 1 to 2 eV too narrow, and can close."], "values": {"sites": {"Na": {"Vzz_1e21_V_per_m2": -0.155, "asymmetry": 0.69, "isotope": "23Na", "quadrupole_coupling_size_MHz": 0.39, "highest_NQR_line_MHz": 0.21}, "Ag": {"Vzz_1e21_V_per_m2": 1.04, "asymmetry": 0.45}, "Mg": {"Vzz_1e21_V_per_m2": 0.048, "asymmetry": 0.0, "isotope": "25Mg", "quadrupole_coupling_size_MHz": 0.23, "highest_NQR_line_MHz": 0.069}, "Br1": {"Vzz_1e21_V_per_m2": -0.029, "asymmetry": 0.0, "Vzz_axis": "along c", "isotope": "79Br", "quadrupole_coupling_size_MHz": 0.213, "highest_NQR_line_MHz": 0.107}, "Br2": {"Vzz_1e21_V_per_m2": 1.73, "asymmetry": 0.52, "Vzz_axis": "at right angles to c", "isotope": "79Br", "quadrupole_coupling_size_MHz": 12.9, "highest_NQR_line_MHz": 6.75}}}, "structure": {"cell": {"a": 8.159, "c": 20.167}, "sites": [["Na", "9d", 0.5, 0, 0.5], ["Ag", "9e", 0.5, 0, 0], ["Mg", "3a", 0, 0, 0], ["Br", "6c", 0, 0, 0.2523], ["Br", "18h", 0.157, 0.843, 0.0768]], "relaxed_in": "r²SCAN+rVV10", "starting_structure": "a calculated one from the Alexandria database"}, "ground_state": {"method": "r²SCAN+rVV10", "program": "dft", "energy_above_hull_meV_per_atom": 20, "magnetic_order": "none"}, "notes_on_the_results": {"notes": ["By Löwdin's projections, Br1's p orbital along the axis of Vzz holds 1.89 electrons, and the two across it 1.88 each on average; Br2's p orbital along the axis of Vzz holds 1.89 electrons, and the two across it 1.89 each on average. These counts move charge from anions to cations, so they compare only between sites with like neighbours, and to about 0.03 electron. In our tests an imbalance of under 0.2 electron followed the gradient poorly.", "The remaining notes are on the crystal's structure and ground state.", "The crystal's relaxation began in space group C2/m with 15 atoms in the primitive cell, and ended within 0.03 Å of the higher symmetry of space group R-3m."]}, "run_times": {"this_property": ["r²SCAN+rVV10 single point with electric field gradients (15 atoms, 5×5×5 k-mesh): 15 s on 16 vCPUs (Intel Xeon).", "r²SCAN+rVV10 single point (15 atoms, 5×5×5 k-mesh): 17 s on 16 vCPUs (Intel Xeon).", "Together these used 8.5 vCPU-minutes."]}}